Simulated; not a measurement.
{"formula": "Sr3Pd2Cu4", "space_group": "C2/m", "property": "Bader charges", "method": {"name": "r²SCAN, with Bader's analysis of the density", "program": "our DFT code", "known_error": "In our tests on over 100 crystals, our DFT code's and VASP's mean charges of an element differed by 0.01 e in the median, and by about 0.3 e at most, in perchlorates, where our DFT code's match a calculation with all the electrons."}, "notes": ["Sites are numbered by element in the order of the structure's list, and are given only where an element's atoms differ by 0.05 e or more.", "A Bader charge is not an oxidation state: in a salt it's usually smaller, and in an alloy it also counts how the atoms share the space.", "Our own script averages the atoms' charges, and gives any maximum of the density on a bond between two like atoms of a non-metal or metalloid to those atoms.", "Electrons between the atoms, as in an electride, count as an atom's unless the density has a maximum there."], "values": {"mean_charges_e": {"Sr": 1.37, "Pd": -1.05, "Cu": -0.5}, "charges_of_unlike_sites_e": {"Cu1": -0.47, "Cu2": -0.54}, "mean_basin_volumes_Å3": {"Sr": 19.4, "Pd": 28.3, "Cu": 21.7}}, "structure": {"cell": {"a": 11.266, "b": 4.272, "c": 8.558, "beta": 101.99}, "sites": [["Sr", "2a", 0, 0, 0], ["Sr", "4i", 0.3314, 0, 0.3363], ["Pd", "4i", 0.3896, 0, 0.7258], ["Cu", "4i", 0.0514, 0, 0.3911], ["Cu", "4i", 0.2755, 0, 0.9488]], "relaxed_in": "r²SCAN", "starting_structure": "a calculated one from the Alexandria database"}, "ground_state": {"method": "r²SCAN", "program": "our DFT code", "energy_above_hull_meV_per_atom": 46, "magnetic_order": "none"}, "run_times": {"this_property": ["Our DFT code, r²SCAN single point with Bader charges (9 atoms, 480 k-points): 17 s on 16 vCPUs (AMD EPYC)."]}}